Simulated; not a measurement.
{"formula": "CsRb2PuCl5", "space_group": "Immm", "property": "orbital make-up of the electronic states", "method": {"name": "r²SCAN+U (U = 1 eV on Pu), with Löwdin's projections of the states", "program": "dft", "known_error": "We haven't tested it with a U on an f shell, and without a U another choice of orbitals often changes a share by 10 to 60% of itself, and typically moves a centre by 0.1 eV, or by 0.3 for an early metal's d and 0.7 for a metal's p."}, "notes": ["The DFT code projects the states on free atoms' orbitals, made orthogonal by Löwdin's method, and our own script averages over energy, so counts and shares are approximate.", "A shell's centre is the mean energy of the middle 80% of its filled states, over all its element's atoms, and its marks are the means around their 10% and 90% points. Its count includes its share of the bonds, so a formally empty shell has one too.", "Energies are from the valence-band top, and states are counted down to −12 eV, or −17 for Cs 5p, Rb 4p, Pu 6d and Cl 3p. A shell may have gaps between its marks, so its centre is a mean and needn't be a level. Weight in a distant band can pull a mark far out, and the centre too.", "The U lowers the filled states of the shell that it acts on and raises the empty ones, so these figures depend on its size.", "In reality the 5f states of Pu are much changed by spin–orbit coupling and by correlation, which are left out, so their figures are only a rough guide.", "The shares of the highest filled and the lowest empty state are means over any states that are degenerate with them. Those within 0.3 eV can differ, since a flatter band nearby can outweigh that state.", "The empty d shell of Cs isn't projected on, so the other atoms' shares take in part of that weight.", "The d shell of Pu is wide enough to take in part of the neighbours' states, so its weight in the filled states can be too high.", "These states are calculated without spin–orbit coupling, which would split Cs 5p and Rb 4p.", "The remaining notes are on the crystal's structure and ground state.", "In our tests, r²SCAN+U put plutonium's dihalides, Pu₂Cl₅ and Pu₂Br₅ 40 to 110 meV per atom below mixtures of the metal and the trihalide. That is doubtful, since a study of the phase diagram of Pu and PuCl₃ found no lower chloride (Los Alamos report LADC-5728).", "The ground state's moments on plutonium are the spins alone, without the orbital moments that spin–orbit coupling brings. The real moments on plutonium, and their order, may be quite different, and in many such metals they vanish.", "r²SCAN+U can choose the wrong magnetic order, or give one to a crystal that really has none."], "caution": "Some of these results are doubtful; see the notes after them.", "values": {"filled_shells": {"Cs 5p": {"electrons_per_atom": 6.0, "centre_eV": -11.58, "lower_mark_eV": -11.6, "upper_mark_eV": -11.5}, "Rb 4p": {"electrons_per_atom": 6.0, "centre_eV": -13.67, "lower_mark_eV": -13.7, "upper_mark_eV": -13.6}, "Pu 6d": {"electrons_per_atom": 1.1, "centre_eV": -6.32, "lower_mark_eV": -7.7, "upper_mark_eV": -5.5}, "Pu 5f": {"electrons_per_atom": 6.0, "centre_eV": -0.58, "lower_mark_eV": -1.5, "upper_mark_eV": -0.2}, "Cl 3p": {"electrons_per_atom": 5.6, "centre_eV": -5.85, "lower_mark_eV": -6.7, "upper_mark_eV": -5.3}}, "shares_within_0.3_eV_of_the_valence_band_top_percent": {"Pu 5f": 94, "Cl 3p": 2, "Pu 6d": 2, "the rest": 2}, "shares_within_0.3_eV_of_the_conduction_band_bottom_percent": {"Pu 6d": 2, "Cl 3p": 2, "Pu 5f": 1, "the rest": 96}, "shares_of_the_highest_filled_state_percent": {"Pu 5f": 95, "Cl 3p": 4, "the rest": 1}, "shares_of_the_lowest_empty_state_percent": {"Pu 6d": 2, "the rest": 98}, "other_spins_edge_below_the_valence_band_top_eV": 5.05, "other_spins_edge_above_the_conduction_band_bottom_eV": 0.11, "top_and_bottom_have_opposite_spins": false}, "structure": {"cell": {"a": 5.502, "b": 7.773, "c": 15.904}, "sites": [["Cs", "2a", 0, 0, 0], ["Rb", "4j", 0.5, 0, 0.2939], ["Pu", "2c", 0.5, 0.5, 0], ["Cl", "2d", 0.5, 0, 0.5], ["Cl", "8l", 0, 0.2482, 0.3677]], "relaxed_in": "r²SCAN+U (U = 1 eV on Pu)", "starting_structure": "a calculated one from the Alexandria database"}, "ground_state": {"method": "r²SCAN+U", "program": "dft", "energy_above_hull_meV_per_atom": 34, "magnetic_order": "ferromagnetic", "kind_of_order_is_decided_in_this_method": false}, "notes_on_the_results": {"notes": ["The highest energy at which Cs 5p holds most of the states is −11.45 eV, and the next band begins 3.65 eV above that. The highest energy at which Rb 4p holds most of the states is −13.55 eV, and the next band begins 1.90 eV above that.", "The rest of the states lies in shells that aren't named, such as most elements' outer s, or in no orbital, as between the atoms. At the conduction-band bottom it is so large that the named shells are a poor description. Most metals' empty p shells aren't projected on, so their neighbours' counts and shares take in part of that weight.", "The remaining notes are on the crystal's structure and ground state.", "The lowest calculated mixture of competing phases rests on the fitted energy of Pu, with which that metal's compounds can be off by 1 eV for each of its atoms. Alloys and other metal-rich compounds of Pu are left out in r²SCAN+U, and one of them might lower the mixture.", "The magnetic order is undecided, since the lowest states are too close to rank with confidence.", "The electrons with a U may settle in several states, and this is the lowest that a search found in this cell."]}, "run_times": {"this_property": ["r²SCAN+U single point with density of states (9 atoms, 7×7×7 k-mesh, 11×11×11 k-mesh for the density of states, spin-polarised): 1.9 min on 16 vCPUs (Intel Xeon)."]}}